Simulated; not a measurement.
{"material": "amorphous GeO₂", "defect": "P in place of Ge", "method": "These results are calculated by density functional theory, in the hybrid HSE06 unless a key names another functional. The film is modelled by 6 periodic cells, with no surface, which were chosen from 11 for a low energy and a wide gap. First the learned potential PET-MAD-S 1.6 quenched them from the melt at about 60 K/ps, with springs to keep hot anions from pairing. r²SCAN then aged each by keeping whichever of over 100 local disturbances lowered it, and r²SCAN+rVV10 relaxed it to zero stress. Plain r²SCAN then relaxed its atoms once more. Each site is a random Ge atom of a cell. The film only relaxes about the defect, and isn't melted or annealed with it, so an impurity that was there during growth may be bonded otherwise. Our plane-wave PAW DFT code relaxed each charge at fixed volume and spin, first in r²SCAN (500 eV) from distorted starts and from the neighbouring charges' structures, and then in HSE06 (450 eV) from the best of those, at the k-point (¼, ¼, ¼), with Γ too for the band edges. Spin–orbit coupling and zero-point motion are left out. Charged cells have Kumagai and Oba's correction, and vertical levels that of Gake et al., both in our own code, with the film's dielectric constants from perturbation theory in r²SCAN, at Γ in one to three of its cells.", "known_error": "In our tests, mostly on vacancies, H and main-group guests in oxides and nitrides, a site's thermodynamic level in HSE06 moved by 0.05 eV in VASP at the same structures (root mean square), by 0.2 in a cell four times as large, and by 0.2 with 60% more starts, which moved a mean of six sites by 0.1. Most hardly moved, and a few by 1 eV or more. Those starts moved HSE06's vertical levels by 0.4 eV, and formation energies in both HSE06 and r²SCAN by 0.2, apart from two sites in Si₃N₄. Where we compared them, HSE06's gaps of such cells lay from about 1.5 eV under measured ones (SiO₂ and AlN) to about 1 over (Nb₂O₅), so whether a level near an edge is in a real film's gap isn't settled.", "check_against_measurements": "In HSE06, eleven vertical levels in amorphous oxides were 0.9 eV from measured absorption, photoemission and detrapping energies (root mean square), which misses our bar of 0.6, though an absorption also has the attraction that these leave out. The error in a change was 1.2 eV, against 2.1 for predicting none. HSE06's thermodynamic levels in two silicate glasses failed against redox potentials in melts: under 80% of pairs were in order, and changes were worse than predicting none. A melt compensates each charge and these cells don't, and the errors follow the defect's charge, by about 1 eV for each unit.", "definitions": "A level is the Fermi level at which two relaxed charges are equal in energy, whatever barrier lies between them. A vertical level keeps the atoms of its first charge, and has no attraction between electron and hole. Each method's edges are its own highest filled and lowest empty levels of the same cell with nothing added. They can be tail states, and they and the film's own traps can lie on the miscoordinated atoms that a fast quench leaves. U is the level at which a charge gains an electron less that at which it loses one. It is given only at sites where every carrier is on or beside the defect, and the spin on the P changes in both steps with no bond between anions made or broken, so its mean needn't be the difference of the mean levels. A carrier counts as spread if under about half of it lies in a sphere of 15 atoms' volume. So small a cell can't hold a shallow, hydrogen-like state. A state with no unpaired electron is spin-restricted. Each method has its own state of each charge, which is the lowest that it found, except that one with a spread carrier has to be 0.7 eV lower to count, and one with a carrier trapped elsewhere 0.5 eV. Charges that weren't tried can be lower, as the film itself can trap further carriers. A bond is any contact within 0.45 Å of the covalent radii's sum that no third atom bridges at over 80°. Formation energies have the Fermi level at the method's own valence edge, and exchange atoms with black P and Ge. They leave out what the glass itself gained, where undoing the defect shows a gain. If the P held all the change, its formal valence would be the charge plus 4. An atom's spin or share is that in its Voronoi cell.", "charges_tried": ["+1", "0", "−1"], "site": "4 of 6", "place_angstrom": [2.22, 9.86, 6.77], "bonds_of_the_Ge_that_was_there_in_r2scan": "O at 1.73, O at 1.74, O at 1.76, O at 1.77 Å", "the_host_cells_atoms_by_number_of_bonds_in_r2scan": {"Ge": {"4": 35, "5": 1}, "O": {"2": 71, "3": 1}}, "structure_before_relaxing_made_from_the_r2scan_host": {"lattice_angstrom": [[11.869, 0.055, -0.05], [0.055, 12.059, -0.165], [-0.05, -0.165, 12.231]], "positions_angstrom": {"Ge1": [2.55, 2.88, 2.69], "Ge2": [0.16, 8.13, 9.55], "Ge3": [2.23, 8.12, 4.3], "Ge4": [9.19, 2.96, 6.04], "Ge5": [11.21, 7.44, 3.66], "Ge6": [11.16, 3.97, 8.07], "Ge7": [5.9, 1.23, 11.0], "Ge8": [8.82, 8.25, 9.52], "Ge9": [4.68, 5.85, 8.45], "Ge10": [6.89, 10.37, 10.67], "Ge11": [6.5, 4.24, 6.69], "Ge12": [1.86, 4.73, -0.04], "Ge13": [11.54, 9.73, 1.49], "Ge14": [11.7, 7.22, 0.14], "Ge15": [7.9, 3.45, 0.23], "Ge16": [6.11, 8.48, 0.77], "Ge17": [5.13, 2.55, 4.39], "Ge18": [2.1, 11.96, 1.6], "Ge19": [2.7, 9.53, 9.87], "Ge20": [6.92, 7.27, 6.94], "Ge21": [1.34, 5.29, 4.46], "Ge22": [8.05, 2.07, 3.3], "Ge23": [4.08, 11.91, 5.46], "Ge24": [1.48, 6.04, 7.77], "Ge25": [4.33, 10.14, 2.8], "Ge26": [8.66, 8.74, 4.87], "Ge27": [9.0, 0.45, 7.82], "Ge28": [9.6, 11.22, 3.54], "Ge29": [2.97, 0.39, 11.22], "Ge30": [4.07, 6.73, 11.26], "Ge31": [6.05, 11.85, 8.08], "Ge32": [10.84, 10.35, 6.32], "Ge33": [8.56, 6.64, -0.04], "Ge34": [0.94, 2.29, 9.94], "Ge35": [9.85, 2.2, 10.27], "O36": [4.37, 1.22, 11.84], "O37": [3.28, 5.21, 11.53], "O38": [9.49, 7.68, 3.72], "O39": [2.87, 8.48, 5.87], "O40": [5.21, 7.05, 7.27], "O41": [9.08, 0.69, 3.06], "O42": [11.48, 9.03, -0.09], "O43": [8.48, 9.67, 10.5], "O44": [2.34, 1.27, 9.86], "O45": [1.59, 5.37, 6.18], "O46": [4.82, 11.51, 6.96], "O47": [8.25, 10.3, 4.19], "O48": [10.06, 11.11, 7.69], "O49": [2.01, 1.22, 2.9], "O50": [0.86, 10.82, 2.06], "O51": [10.17, 6.46, 0.57], "O52": [7.54, 5.65, 6.63], "O53": [7.71, 5.16, 0.26], "O54": [5.86, 9.32, 11.59], "O55": [7.14, 8.13, 5.43], "O56": [6.97, 11.96, 11.39], "O57": [2.97, 5.57, 8.55], "O58": [11.41, 1.43, 10.43], "O59": [11.81, 8.03, 2.08], "O60": [10.42, 8.44, 8.9], "O61": [5.25, 6.39, 10.01], "O62": [7.65, 2.96, 6.9], "O63": [6.16, 10.44, 9.09], "O64": [4.88, 11.04, 4.17], "O65": [0.99, 5.97, 0.82], "O66": [6.55, 1.58, 4.04], "O67": [5.6, 1.16, 9.27], "O68": [3.53, 10.83, 10.68], "O69": [0.2, 6.82, 10.7], "O70": [10.42, 4.11, 6.49], "O71": [7.63, 2.86, 1.83], "O72": [0.49, 8.37, 4.62], "O73": [2.22, 3.44, 1.09], "O74": [8.57, 6.8, 10.47], "O75": [0.52, 10.03, 7.06], "O76": [4.27, 3.02, 2.95], "O77": [3.05, 8.03, 10.7], "O78": [5.58, 4.02, 5.22], "O79": [4.06, 1.57, 5.38], "O80": [1.22, 7.71, 8.17], "O81": [4.9, 7.24, 0.55], "O82": [5.77, 9.34, 2.24], "O83": [9.91, 8.88, 6.08], "O84": [9.36, 2.65, 11.87], "O85": [0.59, 2.75, 8.27], "O86": [3.69, 11.22, 1.59], "O87": [1.74, 0.5, 0.17], "O88": [1.66, 3.67, 3.96], "O89": [2.48, 11.26, 5.71], "O90": [5.43, 4.32, 8.06], "O91": [10.85, 11.23, 4.78], "O92": [9.81, 1.43, 6.62], "O93": [7.74, 8.15, 8.17], "O94": [8.78, 1.07, 9.45], "O95": [2.99, 9.04, 3.05], "O96": [2.46, 6.46, 3.79], "O97": [8.94, 3.17, 4.34], "O98": [7.73, 7.87, 0.89], "O99": [10.05, 10.32, 2.1], "O100": [0.96, 9.63, 10.01], "O101": [9.92, 3.64, 9.26], "O102": [11.85, 5.51, 8.38], "O103": [7.47, 12.08, 7.09], "O104": [0.98, 3.76, 10.89], "O105": [3.17, 9.77, 8.22], "O106": [11.57, 5.76, 3.92], "O107": [6.6, 2.77, 11.36], "P108": [2.22, 9.86, 6.77]}}, "gap_in_hse06_ev": 5.14, "gap_in_r2scan_ev": 3.87, "levels": [{"charges": "+1/0", "above_valence_edge_in_hse06_ev": 4.1, "below_conduction_edge_in_hse06_ev": 1.04, "above_valence_edge_in_r2scan_ev": 3.17, "notes_on_hse06": ["Here the spin changes on the atoms beside the P, and hardly on the P itself."]}, {"charges": "0/−1", "above_valence_edge_in_hse06_ev": 3.79, "below_conduction_edge_in_hse06_ev": 1.34, "above_valence_edge_in_r2scan_ev": 2.89, "notes_on_hse06": ["Here a carrier lies mainly on the film's atoms beyond the defect's first neighbours at charge −1, in a trap that the film has anyway or that the defect made."]}, {"charges": "+1/−1", "above_valence_edge_in_hse06_ev": 3.95, "below_conduction_edge_in_hse06_ev": 1.19, "above_valence_edge_in_r2scan_ev": 3.03, "notes_on_hse06": ["Here a carrier lies mainly on the film's atoms beyond the defect's first neighbours at charge −1, in a trap that the film has anyway or that the defect made."]}], "vertical_levels": [{"from_charge": "0", "to_charge": "+1", "above_valence_edge_in_hse06_ev": 1.28, "below_conduction_edge_in_hse06_ev": 3.85}, {"from_charge": "0", "to_charge": "−1", "above_valence_edge_in_hse06_ev": 5.25, "below_conduction_edge_in_hse06_ev": -0.11, "notes_on_hse06": ["Here it lies within the conduction band."]}], "states_in_hse06": [{"charge": "+1", "unpaired_electrons": 0, "lowest_of_the_charges_tried_at_fermi_levels": "below 3.95 eV", "formation_energy_in_r2scan_ev": -4.09, "correction_included_in_hse06_ev": 0.24, "bonds_of_the_added_P": "O at 1.49, O at 1.53, O at 1.54, O at 1.56 Å", "unpaired_electrons_tried_in_either_method": [0], "starts": {"HSE06": 1, "r²SCAN": 10}, "largest_force_ev_per_angstrom": 0.025, "relaxed_positions_of_atoms_that_moved_over_0.15_angstrom": {"Ge1": [2.66, 3.28, 2.53], "Ge2": [-0.07, 8.09, 9.27], "Ge3": [2.07, 8.27, 3.84], "Ge4": [9.26, 2.78, 6.26], "Ge5": [10.87, 7.6, 4.3], "Ge6": [11.2, 3.83, 8.32], "Ge7": [6.15, 1.13, 11.16], "Ge8": [8.64, 8.1, 9.27], "Ge12": [1.66, 5.12, 0.03], "Ge13": [11.9, 9.95, 1.97], "Ge14": [11.56, 7.49, 0.12], "Ge15": [8.15, 3.33, 0.34], "Ge16": [5.92, 8.39, 0.7], "Ge18": [2.34, 12.12, 1.7], "Ge19": [2.35, 9.79, 9.39], "Ge20": [6.67, 7.21, 6.73], "Ge21": [1.2, 5.39, 4.46], "Ge22": [8.18, 2.12, 3.37], "Ge23": [4.29, 11.85, 5.51], "Ge24": [1.42, 5.89, 7.78], "Ge25": [4.51, 10.17, 2.93], "Ge26": [8.13, 8.89, 4.67], "Ge27": [9.2, 0.13, 7.91], "Ge28": [9.45, 11.15, 3.36], "Ge30": [3.74, 7.14, 11.03], "Ge31": [6.18, 11.98, 8.2], "Ge32": [10.61, 9.97, 6.17], "Ge34": [1.02, 2.46, 10.32], "Ge35": [10.04, 1.85, 10.45], "O36": [4.65, 0.58, 11.87], "O37": [2.46, 5.99, 11.17], "O38": [9.27, 7.85, 3.74], "O39": [2.27, 8.8, 5.5], "O40": [4.99, 6.91, 7.14], "O42": [12.28, 9.04, 0.56], "O43": [8.53, 9.58, 10.21], "O44": [2.62, 1.94, 10.67], "O45": [1.43, 5.3, 6.16], "O46": [4.84, 11.98, 7.12], "O47": [7.95, 10.31, 3.66], "O48": [10.29, 10.83, 7.68], "O49": [1.98, 1.72, 2.19], "O50": [1.1, 11.16, 2.48], "O51": [9.91, 7.42, 0.61], "O52": [7.43, 5.65, 6.46], "O53": [8.61, 4.94, -0.03], "O54": [6.04, 9.3, 11.59], "O55": [6.7, 8.06, 5.19], "O56": [7.3, 11.89, 11.42], "O57": [2.93, 5.33, 8.41], "O58": [11.68, 1.32, 10.7], "O59": [12.2, 8.63, 3.28], "O60": [10.22, 8.12, 8.52], "O61": [4.97, 6.47, 10.0], "O62": [7.71, 2.92, 7.06], "O63": [6.05, 10.57, 9.21], "O64": [5.03, 10.59, 4.55], "O65": [0.57, 6.14, 0.95], "O67": [5.98, 1.31, 9.43], "O68": [2.99, 11.38, 9.64], "O69": [-0.19, 7.11, 10.7], "O70": [10.47, 3.92, 6.74], "O71": [8.0, 3.22, 2.06], "O72": [-0.6, 8.25, 5.85], "O73": [2.71, 4.29, 1.12], "O74": [8.4, 6.78, 10.38], "O75": [0.57, 10.36, 6.61], "O76": [4.33, 3.25, 3.0], "O77": [3.2, 8.63, 10.33], "O78": [5.47, 3.82, 5.46], "O79": [4.03, 1.35, 4.98], "O81": [4.41, 7.58, 0.4], "O83": [8.91, 9.37, 6.12], "O84": [9.35, 2.09, 12.01], "O85": [0.75, 2.76, 8.61], "O86": [3.94, 11.66, 2.23], "O87": [2.12, -0.23, 0.17], "O88": [1.55, 3.87, 3.75], "O90": [5.58, 4.37, 8.23], "O91": [10.61, 10.93, 4.65], "O92": [9.9, 1.25, 6.76], "O93": [7.38, 8.01, 8.09], "O94": [9.11, 0.68, 9.56], "O95": [3.11, 9.11, 2.8], "O96": [2.32, 6.58, 3.81], "O97": [9.06, 3.03, 4.56], "O98": [7.2, 7.24, 0.84], "O99": [10.25, 10.39, 1.99], "O100": [0.63, 9.66, 9.64], "O101": [10.01, 3.34, 9.5], "O102": [11.85, 5.41, 8.54], "O103": [7.61, 11.94, 7.23], "O104": [0.66, 3.87, 11.29], "O105": [2.8, 9.75, 7.65], "O106": [11.45, 6.0, 4.04], "O107": [6.59, 2.67, 11.83], "P108": [2.0, 10.06, 6.38]}}, {"charge": "0", "unpaired_electrons": 1, "carriers": "on or beside the defect", "formation_energy_in_r2scan_ev": -0.92, "bonds_of_the_added_P": "O at 1.49, O at 1.54, O at 1.55, O at 1.56 Å", "atoms_with_most_spin": [{"atom": "Ge3", "spin": 0.51, "from_the_added_atom_angstrom": 3.0, "bonds": "O at 1.75, O at 1.76, O at 1.84 Å"}, {"atom": "O95", "spin": 0.12, "from_the_added_atom_angstrom": 3.8, "bonds": "Ge at 1.73, Ge at 1.75 Å"}], "other_minima": [{"uncorrected_energy_over_this_in_hse06_ev": -0.18, "unpaired_electrons": 1, "carriers": "some trapped elsewhere in the film"}], "unpaired_electrons_tried_in_either_method": [1], "starts": {"HSE06": 2, "r²SCAN": 22}, "largest_force_ev_per_angstrom": 0.042, "relaxed_positions_of_atoms_that_moved_over_0.15_angstrom": {"Ge1": [2.45, 3.03, 2.69], "Ge2": [0.02, 8.07, 9.26], "Ge3": [2.41, 8.31, 3.93], "Ge4": [9.22, 2.87, 6.19], "Ge5": [10.84, 7.56, 4.24], "Ge6": [11.22, 3.85, 8.2], "Ge7": [6.12, 1.18, 11.17], "Ge8": [8.74, 8.21, 9.26], "Ge10": [7.13, 10.41, 10.57], "Ge12": [1.71, 4.8, -0.02], "Ge13": [11.81, 9.72, 1.9], "Ge14": [11.67, 7.34, 0.04], "Ge15": [8.2, 3.35, 0.26], "Ge16": [6.07, 8.5, 0.62], "Ge17": [5.12, 2.63, 4.26], "Ge18": [2.29, 11.96, 1.85], "Ge19": [2.48, 9.58, 9.53], "Ge20": [6.66, 7.33, 6.8], "Ge21": [1.25, 5.43, 4.51], "Ge22": [8.17, 2.17, 3.3], "Ge23": [4.44, 11.93, 5.49], "Ge25": [4.83, 10.18, 2.95], "Ge26": [8.21, 8.93, 4.77], "Ge27": [9.29, 0.18, 7.79], "Ge28": [9.55, 11.18, 3.29], "Ge29": [3.08, 0.26, 11.28], "Ge30": [3.88, 6.93, 11.16], "Ge31": [6.29, 12.08, 8.16], "Ge32": [10.79, 10.04, 6.07], "Ge33": [8.57, 6.66, -0.19], "Ge34": [1.08, 2.28, 10.02], "Ge35": [10.05, 1.88, 10.34], "O36": [4.58, 0.83, 11.91], "O37": [3.03, 5.53, 11.66], "O38": [9.13, 7.64, 3.98], "O39": [2.54, 8.67, 5.73], "O40": [5.0, 7.03, 7.29], "O42": [12.3, 8.94, 0.42], "O43": [8.68, 9.73, 10.15], "O44": [2.58, 1.44, 10.11], "O45": [1.71, 5.28, 6.17], "O46": [4.92, 12.08, 7.12], "O47": [8.1, 10.27, 3.64], "O48": [10.51, 10.98, 7.56], "O49": [1.94, 1.37, 2.88], "O50": [1.24, 10.72, 2.46], "O51": [10.01, 7.32, 0.55], "O52": [7.39, 5.76, 6.48], "O53": [8.62, 4.95, -0.19], "O54": [6.23, 9.16, 11.35], "O55": [6.69, 8.28, 5.34], "O56": [7.23, 11.91, 11.45], "O58": [11.68, 1.29, 10.56], "O59": [11.76, 8.31, 2.93], "O60": [10.3, 8.19, 8.51], "O61": [5.14, 6.33, 10.1], "O63": [6.19, 10.65, 9.12], "O64": [5.39, 10.95, 4.42], "O65": [0.6, 5.9, 0.78], "O66": [6.54, 1.75, 3.75], "O67": [6.05, 1.36, 9.43], "O68": [3.39, 10.78, 10.36], "O69": [-0.02, 6.98, 10.61], "O70": [10.4, 4.04, 6.68], "O71": [8.13, 3.28, 1.98], "O72": [-0.49, 8.34, 5.71], "O74": [8.49, 6.88, 10.35], "O75": [0.77, 10.35, 6.56], "O76": [4.16, 3.25, 2.96], "O77": [2.97, 8.04, 10.16], "O79": [4.09, 1.47, 5.07], "O80": [1.19, 7.62, 8.03], "O81": [4.49, 7.79, 0.41], "O82": [6.12, 9.64, 1.92], "O83": [9.06, 9.51, 6.15], "O84": [9.38, 2.11, 11.91], "O85": [0.69, 2.65, 8.35], "O86": [3.92, 11.4, 2.09], "O87": [1.97, 0.21, 0.32], "O88": [1.43, 3.87, 3.81], "O89": [2.87, 11.13, 5.62], "O91": [10.74, 11.01, 4.56], "O93": [7.45, 8.13, 8.12], "O94": [9.11, 0.71, 9.45], "O95": [4.0, 8.7, 3.31], "O97": [9.0, 3.1, 4.5], "O98": [7.27, 7.26, 0.8], "O99": [10.3, 10.56, 1.83], "O100": [0.74, 9.62, 9.7], "O101": [10.05, 3.38, 9.42], "O103": [7.69, 12.01, 7.13], "O105": [2.92, 9.91, 7.82], "O106": [11.44, 5.94, 4.27], "O107": [6.62, 2.7, 11.83], "P108": [2.22, 9.99, 6.45]}}, {"charge": "−1", "unpaired_electrons": 0, "carriers": "some trapped elsewhere in the film", "lowest_of_the_charges_tried_at_fermi_levels": "above 3.95 eV", "formation_energy_in_r2scan_ev": 1.98, "correction_included_in_hse06_ev": 0.39, "bonds_of_the_added_P": "O at 1.50, O at 1.51, O at 1.56, O at 1.56 Å", "trapped_pairs": [{"what": "a pair of electrons", "mainly_on": [{"atom": "Ge3", "share": 0.47, "from_the_added_atom_angstrom": 3.3, "bonds": "O at 1.84, O at 1.85, O at 2.02 Å"}, {"atom": "O95", "share": 0.15, "from_the_added_atom_angstrom": 3.7, "bonds": "Ge at 1.71, Ge at 1.85 Å"}, {"atom": "O96", "share": 0.12, "from_the_added_atom_angstrom": 4.3, "bonds": "Ge at 1.71, Ge at 1.84 Å"}]}], "other_minima": [{"uncorrected_energy_over_this_in_hse06_ev": 0.06, "unpaired_electrons": 0}], "unpaired_electrons_tried_in_either_method": [0, 2], "starts": {"HSE06": 2, "r²SCAN": 37}, "largest_force_ev_per_angstrom": 0.01, "relaxed_positions_of_atoms_that_moved_over_0.15_angstrom": {"Ge1": [2.57, 3.25, 2.51], "Ge2": [-0.06, 7.97, 9.25], "Ge3": [2.49, 8.33, 3.28], "Ge4": [9.24, 2.79, 6.21], "Ge5": [10.85, 7.56, 4.32], "Ge6": [11.19, 3.81, 8.24], "Ge7": [6.09, 1.06, 11.16], "Ge8": [8.69, 8.13, 9.26], "Ge9": [4.6, 5.71, 8.59], "Ge10": [7.12, 10.36, 10.49], "Ge12": [1.63, 5.15, 0.01], "Ge13": [11.74, 9.84, 1.94], "Ge14": [11.49, 7.45, 0.13], "Ge15": [8.01, 3.34, 0.35], "Ge16": [5.97, 8.63, 0.6], "Ge17": [5.04, 2.69, 4.37], "Ge18": [2.24, 12.0, 1.76], "Ge19": [2.34, 9.7, 9.17], "Ge20": [6.59, 7.25, 6.85], "Ge21": [1.41, 5.52, 4.41], "Ge23": [4.4, 11.98, 5.43], "Ge24": [1.52, 5.84, 7.72], "Ge25": [4.86, 10.26, 2.99], "Ge26": [8.16, 8.78, 4.8], "Ge27": [9.29, 0.14, 7.91], "Ge28": [9.34, 11.07, 3.22], "Ge29": [3.0, 0.22, 11.16], "Ge30": [3.76, 7.24, 11.06], "Ge31": [6.24, 12.09, 8.14], "Ge32": [10.69, 10.09, 6.03], "Ge33": [8.39, 6.7, -0.11], "Ge34": [1.03, 2.45, 10.27], "Ge35": [10.01, 1.91, 10.44], "O36": [4.6, 0.41, 11.78], "O37": [2.41, 6.22, 11.36], "O38": [9.11, 7.43, 4.19], "O39": [2.19, 8.77, 5.23], "O40": [4.95, 6.9, 7.35], "O41": [8.67, 0.55, 2.88], "O42": [12.14, 9.04, 0.44], "O43": [8.67, 9.71, 10.04], "O44": [2.58, 1.83, 10.64], "O45": [1.77, 5.3, 6.12], "O46": [4.89, 12.15, 7.07], "O47": [8.01, 9.96, 3.51], "O48": [10.46, 10.9, 7.6], "O49": [1.95, 1.65, 2.2], "O50": [0.94, 11.08, 2.46], "O51": [9.83, 7.32, 0.64], "O52": [7.38, 5.7, 6.55], "O53": [8.24, 4.98, -0.1], "O54": [6.27, 9.07, 11.25], "O55": [6.62, 8.17, 5.38], "O56": [7.29, 11.84, 11.4], "O57": [2.92, 5.27, 8.58], "O58": [11.65, 1.42, 10.79], "O59": [11.51, 8.45, 2.97], "O60": [10.24, 8.01, 8.47], "O61": [4.96, 6.3, 10.2], "O63": [6.1, 10.65, 9.11], "O64": [5.49, 11.07, 4.43], "O65": [0.43, 6.03, 0.92], "O66": [6.51, 1.84, 4.02], "O67": [6.05, 1.36, 9.44], "O68": [2.9, 11.29, 9.59], "O69": [-0.3, 7.02, 10.69], "O70": [10.39, 3.99, 6.71], "O71": [8.01, 3.25, 2.08], "O72": [-0.6, 8.36, 5.81], "O73": [2.61, 4.16, 1.02], "O74": [8.38, 6.86, 10.42], "O75": [0.66, 10.53, 6.29], "O76": [4.26, 3.29, 2.95], "O77": [3.34, 8.55, 10.0], "O78": [5.37, 4.01, 5.46], "O79": [3.96, 1.53, 5.07], "O80": [1.24, 7.51, 8.14], "O81": [4.38, 7.94, 0.38], "O82": [5.98, 10.0, 1.67], "O83": [8.93, 9.57, 6.12], "O84": [9.26, 2.2, 11.96], "O85": [0.69, 2.66, 8.56], "O86": [3.76, 11.52, 2.44], "O87": [2.11, -0.32, 0.2], "O88": [1.52, 3.91, 3.72], "O89": [2.83, 11.18, 5.42], "O90": [5.59, 4.31, 8.28], "O91": [10.5, 11.07, 4.53], "O92": [9.97, 1.36, 6.87], "O93": [7.38, 8.06, 8.15], "O94": [9.17, 0.66, 9.57], "O95": [4.3, 8.69, 3.41], "O96": [2.57, 6.53, 3.66], "O97": [9.17, 2.85, 4.49], "O98": [7.12, 7.36, 0.89], "O99": [10.18, 10.58, 1.77], "O100": [0.66, 9.54, 9.59], "O101": [10.0, 3.38, 9.46], "O102": [11.9, 5.37, 8.41], "O103": [7.69, 12.03, 7.2], "O104": [0.77, 3.98, 11.07], "O105": [2.75, 9.73, 7.45], "O106": [11.58, 6.0, 4.26], "O107": [6.45, 2.55, 11.97], "P108": [2.05, 10.0, 6.08]}}]}